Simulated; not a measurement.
{"formula": "ZrNiRuAl", "space_group": "F-43m", "property": "plasma frequency and Fermi velocity", "method": {"name": "r²SCAN", "program": "The DFT code and BoltzTraP2 26.3.1", "known_error": "In our tests on 28 metals, its plasma frequencies missed the measured ones by 13% in the median and were mostly too high, most of all in the magnets Fe and FeSn, at 1.7 and 2.6 times the measured."}, "notes": ["BoltzTraP2 interpolated the bands from 120 irreducible k-points. The sums over the Fermi surface are at 300 K, without spin–orbit coupling. The plasma frequency is Drude's, unscreened. All electrons are taken to have one mean free path λ, which isn't calculated. Correlations that make electrons heavier are left out.", "These are the figures of the magnetic order that is given, and can change much with that order."], "caution": "The crystal's structure or ground state is in some doubt; see the notes after the results.", "structure": {"cell": {"a": 6.193}, "sites": [["Zr", "4a", 0, 0, 0], ["Ni", "4c", 0.25, 0.25, 0.25], ["Ru", "4d", 0.75, 0.75, 0.75], ["Al", "4b", 0.5, 0.5, 0.5]], "relaxed_in": "r²SCAN", "starting_structure": "a calculated one from the Alexandria database"}, "values": {"plasma_frequency_eV": 4.07, "rms_fermi_velocity_1e5_m_per_s": 4.07, "resistivity_times_mean_free_path_1e-16_ohm_m2": 13.0, "spin_polarisation_of_current_percent": 41}, "ground_state": {"method": "r²SCAN", "program": "dft", "energy_above_hull_meV_per_atom": 71, "magnetic_order": "ferromagnetic"}, "notes_on_the_results": {"notes": ["The mean plasma frequency is 3.41 eV for the majority spin and 2.22 eV for the minority spin, which add in squares. In these sums the two spins have 0.26 and 0.31 states per eV and atom, with root-mean-square velocities of 5.07 and 3.01 × 10⁵ m/s. With one relaxation time, the current's spin polarisation is 41%, in favour of the majority spin.", "The remaining notes are on the crystal's structure and ground state.", "DFT often gives a metal weak moments that the real one lacks, so this one's may not be real."]}, "run_times": {"this_property": ["r²SCAN single point with band energies, 2 runs (4 atoms, 16×16×16 k-mesh, spin-polarised): 19 s (bands at 120 k-points) and 24 s (bands at 56 k-points) on 4 vCPUs.", "r²SCAN single point with band energies (4 atoms, 16×16×16 k-mesh, bands at 320 k-points, spin-polarised): 22 s on 16 vCPUs (Intel Xeon).", "BoltzTraP2, band interpolation and Boltzmann transport, 2 runs (4 atoms, 8 bands): 11 s (56 irreducible k-points) and 12 s (120 irreducible k-points) on 4 vCPUs (AMD EPYC).", "Together these used 10 vCPU-minutes."]}}